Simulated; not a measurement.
{"formula": "SrZnAsF", "space_group": "P4/nmm", "property": "spin–orbit splittings at the band edges", "method": {"name": "r²SCAN with spin–orbit coupling", "program": "dft", "known_error": "In our tests on 11 semiconductors with no atom heavier than tellurium, r²SCAN's split-off energies were typically 5% under the measured ones (in Carrier and Wei, arXiv:cond-mat/0403409), while its gaps are usually too narrow, and its spin splittings have had only one test against measurement (Sakano et al., arXiv:1205.3005)."}, "notes": ["The bands, and so the gap, were made self-consistent with spin–orbit coupling, with no atom moved.", "The crystal has an inversion, which with time reversal keeps every level twofold, so no band's spins are split."], "structure": {"origin_choice": 2, "cell": {"a": 4.098, "c": 9.123}, "sites": [["Sr", "2c", 0.25, 0.25, 0.3467], ["Zn", "2a", 0.75, 0.25, 0], ["As", "2c", 0.25, 0.25, 0.8317], ["F", "2b", 0.75, 0.25, 0.5]], "relaxed_in": "r²SCAN", "starting_structure": "a calculated one from the Materials Project"}, "values": {"r²SCAN_gap_without_the_coupling_eV": 1.07, "r²SCAN_gap_with_the_coupling_eV": 0.99, "valence_top_at": "Γ", "conduction_bottom_at": "Γ", "valence_spin_splitting_meV": 0, "valence_spin_splitting_coefficient_α_eV_Å": 0, "conduction_spin_splitting_meV": 0, "conduction_spin_splitting_coefficient_α_eV_Å": 0}, "ground_state": {"method": "r²SCAN", "program": "dft", "energy_above_hull_meV_per_atom": 0, "magnetic_order": "none"}, "notes_on_the_results": {"notes": ["Without the coupling, neither edge is a threefold level that lies clear of the other bands, so no split-off energy is given.", "The remaining notes are on the crystal's structure and ground state.", "At its size, the gap in r²SCAN is typically 20 to 40% too narrow, by our tests, and can be under half the real one."]}, "run_times": {"this_property": ["r²SCAN+SOC single point with band energies (8 atoms, 64 k-points, with a search for the band edges): 53 s on 16 vCPUs (AMD EPYC)."]}}